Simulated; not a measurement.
{"formula": "Ba2RhAg", "space_group": "P2_1/m", "property": "orbital make-up of the electronic states", "method": {"name": "r²SCAN, with Löwdin's projections of the states", "program": "our DFT code", "known_error": "In our tests on 61 crystals, our DFT code and VASP agreed within 0.05 eV on a centre and 1 point on a share nine times in ten, but another choice of orbitals often changes a share by 10 to 60% of itself, and typically moves a centre by 0.1 eV, or by 0.3 for an early metal's d and 0.7 for a metal's p."}, "notes": ["Our DFT code projects the states on free atoms' orbitals, made orthogonal by Löwdin's method, and our own script averages over energy, so counts and shares are approximate.", "A shell's centre is the mean energy of the middle 80% of its filled states, over all its element's atoms, and its marks are the means around their 10% and 90% points. Its count includes its share of the bonds, so a formally empty shell has one too.", "Energies are from the Fermi level, and states are counted down to −12 eV, or −17 for Ba 5p. A shell may have gaps between its marks, so its centre is a mean and needn't be a level. Weight in a distant band can pull a mark far out, and the centre too.", "Densities of states are of both spins, and are converged to about 5%, except beside narrow peaks and in dips. Those at the Fermi level are averaged over about 0.1 eV, so beside a steep edge they take in its tail.", "The rest of the states lies in shells that aren't named, such as most elements' outer s, or in no orbital, as between the atoms. Most metals' empty p shells aren't projected on, so their neighbours' counts and shares take in part of that weight.", "The empty d shell of Ba is projected on for the shares, and not for the counts.", "The d shell of Ba is wide enough to take in part of the neighbours' states, so its weight at the Fermi level can be too high.", "These states are calculated without spin–orbit coupling, which would split Ba 5p."], "values": {"filled_shells": {"Ba 5p": {"electrons_per_atom": 6.0, "centre_eV": -13.75, "lower_mark_eV": -14.1, "upper_mark_eV": -13.5}, "Rh 4d": {"electrons_per_atom": 9.0, "centre_eV": -1.23, "lower_mark_eV": -1.9, "upper_mark_eV": -0.8}, "Ag 4d": {"electrons_per_atom": 9.9, "centre_eV": -4.82, "lower_mark_eV": -4.9, "upper_mark_eV": -4.7}}, "states_at_the_fermi_level_per_eV_per_atom": 0.19, "mean_states_per_eV_per_atom_in_ranges_from_the_fermi_level": {"−1.5 to 0 eV": 1.72, "−0.3 to 0 eV": 0.29, "0 to 0.3 eV": 0.25, "0 to 1.5 eV": 0.66}, "shares_at_the_fermi_level_percent": {"Ba 5d": 43, "Rh 4d": 24, "Ag 4d": 2, "the rest": 32}, "states_at_the_fermi_level_per_eV_per_atom_of_its_element": {"Ba 5d": 0.16, "Rh 4d": 0.18, "Ag 4d": 0.013}}, "structure": {"cell": {"a": 6.567, "b": 4.538, "c": 9.033, "beta": 110.61}, "sites": [["Ba", "2e", 0.2219, 0.25, 0.4467], ["Ba", "2e", 0.2285, 0.25, 0.9146], ["Rh", "2e", 0.626, 0.25, 0.281], ["Ag", "2e", 0.6415, 0.25, 0.7844]], "relaxed_in": "r²SCAN", "starting_structure": "a calculated one from the Alexandria database"}, "ground_state": {"method": "r²SCAN", "program": "our DFT code", "energy_above_hull_meV_per_atom": 23, "magnetic_order": "none"}, "notes_on_the_results": {"notes": ["Within 1.5 eV of the Fermi level the density of states, per eV and atom and averaged over about 0.1 eV, is highest (4.86) at −1.25 eV. It stays above half of that from −1.43 to −1.02 eV. Within 1.5 eV of the Fermi level it is lowest (0.15) at +0.05 eV."]}, "run_times": {"this_property": ["Our DFT code, r²SCAN single point with density of states, 2 runs (8 atoms, 240 k-points, 1,320-point k-mesh for the density of states): 43 to 45 s each on 16 vCPUs (AMD EPYC).", "Of these, the runs added for the analysis of the shells (methods run: r²SCAN) used 11 vCPU-minutes.", "Of these, the runs added for the analysis of the Fermi level (methods run: r²SCAN) used 12 vCPU-minutes.", "A calculation may also rest on runs that weren't added for it."]}}